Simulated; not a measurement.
{"title": "Diffusion of Ir through hexagonal VN, by V vacancies", "series": ["Guests in hexagonal VN, on the V site", "Ir in conducting nitrides, on a metal's site"], "method": "Plane-wave PAW DFT in our DFT code, in a neutral periodic cell of the ideal crystal, of fixed size, at 0 K, with no zero-point energy or spin–orbit coupling. The learned potential PET-OMat-S 1.0 proposed starting structures, and gives none of the values. r²SCAN relaxed them with quicker settings: a 2×2×2 k-mesh, a smearing of 0.2 eV, coarser grids, larger cores for a host's late metals, and plane waves that fade out around 390 eV. r²SCAN's energies are single points at those structures, on a 6×6×6 mesh (interpolated from a coarser one) with that cutoff at 570 eV and a search for lower electronic and magnetic states, and are extrapolated from a smearing of 0.1 eV to none. PBEsol, RPBE and optB86b-vdW gave single points on the coarse mesh, with spin only where r²SCAN has moments and with those structures stretched to each one's own lattice, and take r²SCAN's correction for the mesh.", "search": "The potential found 9 forms and tried 38 paths between them. r²SCAN then made 7 relaxations, screened the saddles that could matter by single points, and made 5 climbing-image elastic bands, from bent starts. No saddle's vibrations were calculated. The search allows one vacancy, within 4.8 Å of the guest, and at most one host atom on a wrong site, so it leaves out clusters of vacancies. This is diffusion through the perfect lattice, while in a real film grain boundaries are often much faster.", "definitions": "The migration barrier is the highest saddle of the lowest path found on which the guest can travel without end, over the defect's lowest form. The pair has to travel as a whole, so the vacancy must also get round the guest, or leave it and come back. A binding energy is positive where the two attract. The activation energies are the highest saddle over the lone guest on its site, with and without the cost of making the vacancy, and hold at low temperature while few guests are paired. But where a vacancy costs less than the binding energy, most guests on these sites are paired in equilibrium, so the one with equilibrium vacancies counts from the pair, and equals the migration barrier. Clusters aren't allowed for. A guest that prefers another sort of site has to pay that difference too. A removed host atom goes to a reservoir at either of two limits. Each is where the host meets that pure element (body-centred cubic V; N₂ gas) or, if that comes first, where the other element's vacancies cost nothing. Each method has its own limits, which are named as in r²SCAN. These are outer bounds, which ignore antisites, the host's other compounds and any that the guest would form. A relaxation volume is by how much the defect would swell the crystal at a fixed shape (which the bulk modulus also assumes), and directions are on the conventional cell's three axes.", "known_errors": "Against measurements, the main method's activation energies with equilibrium vacancies, taken at a pure element's chemical potential or midway between the two and not at these records' narrower limits, were 51% off on average (2.25 eV, and at worst 101% too high, for Mo in MoSi₂) for 10 cases in TiC, ZrC, NbC, NiAl, MoSi₂, TiSi₂, CoSi₂ and TiN, and 9 were too high. That misses our mark for the values. The other functionals erred alike. The cell's size and the search's limits explain a part. The rest, which wasn't tested, is probably that real samples are off stoichiometry, and diffuse by clusters of defects or along boundaries. So diffusion in a real film may be many decades faster. The barrier wasn't checked apart from the other terms. In tests, a final mesh 1.6 times as dense moved 9 barriers by 0.01 eV on average (0.4% of their size, and 0.03 eV at most), and 21 vacancies' formation energies by 0.03 eV on average (1.4% of their size, and 0.13 eV at most). Cells of twice the size moved 14 barriers by 0.09 eV on average (3.0% of their size, and 0.39 eV at most), and 12 vacancies' formation energies by 0.07 eV on average (2.3% of their size, and 0.29 eV at most). VASP in our DFT code's place moved 7 barriers by 0.01 eV on average (0.3% of their size, and 0.02 eV at most), and 4 vacancies' formation energies by 0.01 eV on average (0.3% of their size, and 0.02 eV at most). The search can miss a lower path or form. Of 53 routes that a test searched again, twice as hard and with other potentials, 4 ended with a saddle or a resting form over 0.1 eV lower, and 2 with one that much higher, by up to 23% of the barrier. Binding energies are less sure in proportion. The denser mesh moved 7 of them by 0.03 eV on average (9% of their size, and 0.06 eV at most), and the larger cells moved 10 by 0.04 eV (10%, and 0.14 eV at most).", "host": {"name": "hexagonal VN", "structure": "WC type", "space_group": "P-6m2 (187)", "r²SCAN lattice constants, Å": [2.728, 2.728, 2.633], "r²SCAN bulk modulus, GPa": 359, "supercell": "128 sites, at least 10.53 Å from their images", "formation energy, eV per atom": {"r²SCAN": -1.35, "PBEsol": -1.38, "RPBE": -0.97, "optB86b-vdW": -1.37}, "r²SCAN mean Bader charges, e": {"V": 1.49, "N": -1.49}, "r²SCAN chemical potentials, in eV from the pure elements'": {"V-rich": {"V": 0.0, "N": -2.71}, "N-rich": {"V": -2.71, "N": 0.0}}}, "values": {"migration barrier, eV": {"r²SCAN": 3.04, "PBEsol": 3.18, "RPBE": 2.87, "optB86b-vdW": 3.06}, "vacancy's formation energy, eV": {"against pure V": {"r²SCAN": 4.66, "PBEsol": 4.79, "RPBE": 4.03, "optB86b-vdW": 4.69}, "V-rich": {"r²SCAN": 4.66, "PBEsol": 4.79, "RPBE": 4.03, "optB86b-vdW": 4.69}, "N-rich": {"r²SCAN": 1.95, "PBEsol": 2.04, "RPBE": 2.08, "optB86b-vdW": 1.96}}, "activation energy with equilibrium vacancies, eV": {"V-rich": {"r²SCAN": 6.79, "PBEsol": 7.19, "RPBE": 6.12, "optB86b-vdW": 6.97}, "N-rich": {"r²SCAN": 4.08, "PBEsol": 4.43, "RPBE": 4.18, "optB86b-vdW": 4.23}}, "binding energy of the lowest pair, eV": {"r²SCAN": 0.91, "PBEsol": 0.79, "RPBE": 0.77, "optB86b-vdW": 0.78}, "activation energy at a fixed concentration of vacancies, eV": {"r²SCAN": 2.13, "PBEsol": 2.39, "RPBE": 2.09, "optB86b-vdW": 2.27}, "r²SCAN binding energy of a pair 4.72 Å apart, partly with the quicker settings, eV": 0.04, "the path's highest hop that moves the guest": {"in which": "the guest moves 1.17 Å", "its top over the lowest pair, eV": {"r²SCAN": 0.88, "PBEsol": 0.9, "RPBE": 0.66, "optB86b-vdW": 0.83}}, "directions": "That barrier is for travel along [0 0 1] or any equivalent. A vacancy that goes further than 4.8 Å from the guest wasn't tried, and might open more directions at that barrier.", "migration barrier in all three dimensions (an upper bound), eV": {"r²SCAN": 3.3, "PBEsol": 3.43, "RPBE": 3.02, "optB86b-vdW": 3.25}, "agreement": "r²SCAN, PBEsol, RPBE and optB86b-vdW put the migration barrier from 2.87 to 3.18 eV, a spread of 10% of r²SCAN's value."}, "rates": {"about": "Each is log₁₀ of a rate in s⁻¹, as ν exp(−E/kT) with that functional's energy. ν is 6.5 THz, the frequency in a sine-shaped well of the limiting hop's r²SCAN height, length and mass. That leaves out the entropy and the number of equivalent hops, which can add two or more decades, and an error of 0.1 eV is 0.75 decades at 400 °C.", "one pair's passages over the highest saddle": {"100 °C": {"r²SCAN": -28.2, "PBEsol": -30.2, "RPBE": -25.9, "optB86b-vdW": -28.5}, "400 °C": {"r²SCAN": -9.9, "PBEsol": -11.0, "RPBE": -8.6, "optB86b-vdW": -10.1}, "800 °C": {"r²SCAN": -1.5, "PBEsol": -2.1, "RPBE": -0.6, "optB86b-vdW": -1.5}}}, "the lowest form, in r²SCAN": {"form": "The guest is on a site of V, 0.15 Å from its centre. Empty site: V (2.5 Å from the guest).", "guest's nearest atoms' distances, Å": {"N": [2.04, 2.04, 2.04, 2.23, 2.23, 2.24]}, "guest's Bader charge, e": 0.73, "guest's Bader volume, Å³": 13.4, "guest's moment, μB": 0.03, "relaxation volume, Å³": 1.4, "atoms around the guest (x y z from it, Å)": "N -1.47 -0.84 1.14; N 1.47 -0.85 1.14; N 0.00 1.69 1.14; N -1.42 -0.82 -1.51; N 1.42 -0.82 -1.51; N 0.00 1.64 -1.51; V -1.38 -2.36 -0.15; V 1.39 -2.36 -0.15; V -2.74 -0.02 -0.15; V 2.74 -0.02 -0.15; V 1.35 2.38 -0.15; V -1.35 2.38 -0.15; V 0.00 0.00 -2.79; N 0.00 -3.14 1.18; N 2.72 1.57 1.18; N -2.72 1.57 1.18; N 0.00 -3.15 -1.46; N 2.73 1.58 -1.46; N -2.73 1.58 -1.46"}, "the highest saddle, in r²SCAN": {"on a hop in which": "an atom of V moves 2.43 Å", "that atom's nearest atoms' distances, Å": {"N": [1.79, 1.79, 1.81]}, "guest's nearest atoms' distances, Å": {"N": [2.02, 2.05, 2.07, 2.12, 2.17, 2.32], "V": [2.62]}, "guest's Bader charge, e": 0.69, "guest's Bader volume, Å³": 13.2, "guest's moment, μB": 0.03, "relaxation volume, Å³": 6.5, "atoms around the guest (x y z from it, Å)": "N 1.22 -0.78 -1.41; N 1.36 -0.70 1.36; N -1.43 -0.72 1.31; N -1.42 -0.71 -1.40; N 0.01 1.75 1.29; N 0.03 1.80 -1.46; V 0.00 0.10 2.62; V -1.38 -2.27 -0.05; V 1.38 -2.27 -0.05; V 0.00 0.11 -2.71; V -2.73 0.10 -0.05; V -1.34 2.48 -0.06; V 1.37 2.50 -0.04; V 2.77 0.11 -1.32; N 0.00 -3.05 1.26; N 0.00 -3.06 -1.37; N -2.72 1.68 1.26; N -2.71 1.69 -1.37"}, "path": {"about": "Energies here are r²SCAN's with the quicker settings, over form A, which is the lowest with the final ones. These hops can be repeated without end, and each round advances the guest by 2.63 Å along [0 0 1] on average.", "forms": {"A": {"energy, eV": 0.0, "form": "The guest is on a site of V, 0.15 Å from its centre. Empty site: V (2.5 Å from the guest)."}, "B": {"energy, eV": 0.32, "form": "The guest lies off the sites, 1.32 Å from the nearest. Empty sites: V (1.3 Å from the guest), V (1.3 Å from the guest)."}, "C": {"energy, eV": 0.72, "form": "The guest is on a site of V, 0.11 Å from its centre. Empty site: V (3.8 Å from the guest)."}, "D": {"energy, eV": 0.36, "form": "The guest is on a site of V, 0.03 Å from its centre. Empty site: V (2.7 Å from the guest)."}}, "hops": [{"from": "A", "to": "B", "in which": "the guest moves 1.17 Å", "top, eV": 0.87}, {"from": "B", "to": "A", "in which": "the guest moves 1.17 Å", "top, eV": 0.87}, {"from": "A", "to": "C", "in which": "an atom of V moves 2.69 Å", "top, eV": 2.89}, {"from": "C", "to": "D", "in which": "an atom of V moves 2.43 Å", "top, eV": 3.0}, {"from": "D", "to": "C", "in which": "an atom of V moves 2.43 Å", "top, eV": 3.0}, {"from": "C", "to": "A", "in which": "an atom of V moves 2.69 Å", "top, eV": 2.89}]}, "run_times": ["r²SCAN relaxation of the perfect supercell, in our DFT code (128 atoms): 50 s on 16 vCPUs (AMD EPYC).", "r²SCAN single points at the full cutoff, on the fine mesh with a search for lower electronic states, and on the coarse mesh, in our DFT code, 8 runs (127 to 128 atoms): 34 to 104 s each on one H100.", "single points in PBEsol, RPBE, optB86b-vdW, in our DFT code, 4 runs (127 to 128 atoms): 11 to 161 s each on one H100.", "relaxations of a reference crystal or molecule in each functional, in our DFT code, 8 runs (1 to 2 atoms): 5 to 28 s each on 8 vCPUs (AMD EPYC, AMD EPYC 9755).", "a search for forms and paths with the learned potential PET-OMat-S 1.0, which only proposes structures (127 atoms): 365 s on 8 vCPUs (Intel Xeon).", "a stretch of the search for the lowest path, which is many r²SCAN relaxations and elastic bands, in our DFT code (127 atoms): 407 s on one H100.", "a search for single sites' forms with the learned potential PET-OMat-S 1.0, which only proposes structures, 2 runs (127 to 128 atoms): 93 to 734 s each on 4 vCPUs (AMD EPYC).", "r²SCAN relaxations of one site, in our DFT code, 2 runs (127 to 128 atoms): 66 to 207 s each on 8 vCPUs (AMD EPYC, AMD EPYC 9755)."]}